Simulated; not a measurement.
{"formula": "K5LiBr6", "space_group": "C2/m", "property": "effective masses", "method": {"name": "r²SCAN+rVV10 without spin–orbit coupling or phonons, as the bare bands' conductivity masses, averaged over each edge's carriers at 300 K", "program": "The DFT code and BoltzTraP2 26.3.1", "known_error": "We have no test on bands as narrow as its holes', whose masses depend strongly on the functional, and whose real carriers often hop as small polarons, while in our tests the electrons' masses of 12 semiconductors were 8% off HSE06's."}, "notes": ["A carrier's mass is the harmonic mean over directions.", "The distance to the next band is the least at one k-point, among the states within 0.1 eV of the edge.", "The remaining notes are on the crystal's structure and ground state.", "The gap of a halide in r²SCAN+rVV10 is typically 25 to 35% too narrow, by our tests."], "values": {"electron_mass_mₑ": 0.39, "electron_density_of_states_mass_mₑ": 0.38, "effective_density_of_conduction_states_at_300_K_per_cm3": 6e+18, "conduction_bottom_at": "Γ", "distance_to_the_next_conduction_band_eV": 1.76, "hole_mass_mₑ": 3.2, "hole_masses_by_direction_mₑ": {"along [101]": 2.8, "along b": 3.5, "along [10−1]": 3.5}, "hole_density_of_states_mass_mₑ": 4.2, "effective_density_of_valence_states_at_300_K_per_cm3": 2.1e+20, "valence_top_at": "Γ", "distance_to_the_next_valence_band_eV": 0.0}, "structure": {"cell": {"a": 7.828, "b": 13.55, "c": 7.802, "beta": 109.62}, "sites": [["K", "2a", 0, 0, 0], ["K", "4g", 0, 0.3279, 0], ["K", "4h", 0, 0.1653, 0.5], ["Li", "2d", 0, 0.5, 0.5], ["Br", "4i", 0.2733, 0, 0.7342], ["Br", "8j", 0.2323, 0.3454, 0.7342]], "relaxed_in": "r²SCAN+rVV10", "starting_structure": "a calculated one from the Alexandria database"}, "ground_state": {"method": "r²SCAN+rVV10", "program": "dft", "energy_above_hull_meV_per_atom": 34, "magnetic_order": "none"}, "run_times": {"this_property": ["r²SCAN+rVV10 single point with band energies, 6 runs (12 atoms, 3×3×3 k-mesh): from 6 s (bands at 159 k-points) to 17 s (bands at 320 k-points) on 16 vCPUs, summing to 69 s.", "BoltzTraP2, band interpolation and Boltzmann transport (12 atoms, 12 bands, 436 irreducible k-points): 19 s on 4 vCPUs (Intel Xeon).", "Together these used 20 vCPU-minutes."]}}